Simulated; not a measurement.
{"formula": "LiSi2N3", "space_group": "Cmc2_1", "property": "point defect", "of": {"defect": "Li on Si's site"}, "method": {"name": "r²SCAN supercell at one k-point, searched from several starting structures in PBEsol, corrected for its size, and set against HSE06's band edges", "program": "VASP 6.6.1, with our DFT code for the band edges and the permittivity, and pydefect 0.10.1 for the correction", "known_error": "This sort of defect wasn't checked systematically, but donors' levels deeper than 0.1 eV were 0.4 eV from measured ones on average, and anion vacancies' 0.6 eV, and localised holes were up to 0.8 eV too deep; formation energies were 0.5 eV off for Schottky and Frenkel pairs, nearly all in halides, and a like calculation of neutral oxygen vacancies was 0.8 eV off."}, "notes": ["Charges from +3 to −3 were calculated, in a supercell of 96 atoms whose images lie 10.6 Å apart. There, at one mean-value k-point, away from Γ, VASP relaxed 33 defect structures with PBEsol, and then, with r²SCAN, the best at each charge that the defect held. A relaxation stops, often at its first step in the second functional, once it is predicted to gain under 4 meV more in the first or 8 meV in the second, and that gain is counted. One that runs out of steps may have up to 50 meV left. The size correction (after Kumagai and Oba) uses a static permittivity of 7.7 to 9.5 by axis.", "The remaining notes are on the crystal's structure and ground state.", "The gap in r²SCAN is typically 20 to 30% too narrow, by our tests."], "caution": "Some of these results are doubtful; see the notes after them.", "structure": {"cell": {"a": 9.206, "b": 5.286, "c": 4.778}, "sites": [["Li", "4a", 0, 0.159, 0], ["Si", "8b", 0.1658, 0.3366, 0.4875], ["N", "4a", 0, 0.2255, 0.5666], ["N", "8b", 0.1981, 0.3606, 0.126]], "relaxed_in": "r²SCAN", "starting_structure": "a calculated one from the Materials Project"}, "values": {"host_band_gap_eV": 6.51, "stable_charges": null, "transition_levels": [{"charges": "-1/-2", "above_valence_band_eV": null, "below_conduction_band_eV": null}, {"charges": "-2/-3", "above_valence_band_eV": 3.35, "below_conduction_band_eV": 3.15, "kind": "hole localised at the defect"}], "formation_energy_with_fermi_level_at_valence_band_top_eV": {"-1": null, "-2": 9.05, "-3": 12.41}, "formation_energy_with_fermi_level_in_mid_gap_eV": 2.55, "growth_for_these_energies": {"favours_the_defect": "most", "chemical_potentials_from_elements_at_0_K_eV": {"Li": -0.74, "Si": -2.05}, "in_equilibrium_with": ["N₂ gas at 1000 K and 1 bar", "solid Li₂SiN₂ from our own calculations"]}, "opposite_growth": {"chemical_potentials_from_elements_at_0_K_eV": {"Li": -1.2, "Si": 0.0}, "in_equilibrium_with": ["elemental Si", "solid Si₃N₄ from the Materials Project"], "adds_to_formation_energy_eV": 2.51}, "unpaired_electrons": {"-2": 1, "-3": 0}, "capture_of_a_carrier": {"charge_before": -2, "captures": "electron", "zero_phonon_line_eV": 3.15, "relaxation_energy_eV": 0.91, "mean_phonon_energy_meV": 86, "huang_rhys_factor": 10.5, "classical_barrier_to_nonradiative_capture_eV": 1.39, "emission_peak_if_radiative_eV": 2.25, "emission_width_at_300_K_eV": 0.68}}, "ground_state": {"method": "r²SCAN", "program": "our DFT code", "energy_above_hull_meV_per_atom": 0, "magnetic_order": "none"}, "notes_on_the_results": {"notes": ["Aligned by the mean electrostatic potential, HSE06's valence-band top lies 0.67 eV below r²SCAN's, and its conduction-band bottom 0.09 eV above r²SCAN's, whose gap is 5.75 eV with the supercell's settings. Unless it is said below, a deep level stays put while those edges move, so its depth changes by that edge's shift.", "At the level (−2/−3) the hole is localised on a single N (one with 4 Li and 1 Si neighbours). Its energy is taken from the orbital that it empties, in the distorted cell with that orbital filled, since r²SCAN would spread it out, and moves with the valence-band top from r²SCAN to HSE06.", "At a charge of −3, it has 4 N at 1.87 to 1.94 Å, where Si had 4 N at 1.68 to 1.76 Å. At a charge of +3, it has 4 N at 1.89 to 2.20 Å and 1 Li at 2.27 Å, where Si had 4 N at 1.68 to 1.76 Å (of which 1 N is now 3.35 Å away), and lies 1.7 Å off the site, and one N atom has moved 1.9 Å towards the defect's site, and two N have formed a bond of 1.50 Å. At a charge of −2 the defect has the localised hole. 71% of its orbital is on one N, with 8% on another N and 6% on one Li nearby. The first N's bond to Si, of 1.61 Å, lengthens by 0.06 Å, and its 4 bonds to Li, of 1.87 to 2.22 Å, lengthen by between 0.07 and 0.46 Å.", "At a charge of +1 it or the atoms near it can rearrange, but the best such structure that was found misses being stable by 0.19 eV where it comes nearest: it has 4 N at 1.80 to 2.13 Å, where Si had 4 N at 1.68 to 1.76 Å, and lies 0.4 Å off the site, and one N atom has moved 1.3 Å off its site, and two N have formed a bond of 1.30 Å.", "At a charge of −2 the defect can capture an electron from the conduction-band bottom, which frees 3.15 eV. The atoms then move, by 1.4 amu^½ Å in mass-weighted distance, and give 0.91 eV to phonons, so the emission peaks at 2.25 eV. Of that relaxation, 0.27 eV is the correction for the cell's size, mostly for the ions' polarisation beyond it. The motion and its forces are only those within the cell. By the forces that set off that motion, the phonons' mean energy is 86 meV, and so the Huang–Rhys factor is 11. That makes the band 0.66 eV wide at half its height in the cold, and 0.68 eV at 300 K. The two states' parabolas cross 1.4 eV up, which is the classical barrier to capture without light. Any error in HSE06's gap passes into these energies. Stiff modes rule the phonons' mean energy, so the Huang–Rhys factor is a lower bound. The electron is taken from its band's edge, though by this method it first traps itself in this crystal, by 0.60 eV, which would lower the zero-phonon line by as much. In our tests in GaN, this method's emission peaks were 0.15 to 0.9 eV too low.", "These further numbers aren't settled. States at a charge of +2, 0 and −1 aren't counted, since this method can't put a further, loosely held hole on the same footing as the trapped first one. If they are counted, then by r²SCAN's own states, at +3, +2, +1, 0, −1, −2 and −3, without the trapped one, (+3/0) lies 0.75 eV above the valence-band top, the metastable (−1/−2) lies 0.96 eV above the valence-band top, the metastable (+3/+2) lies 1.23 eV above the valence-band top, (0/−2) lies 1.42 eV above the valence-band top and the metastable (0/−1) lies 1.89 eV above the valence-band top. A carrier in a wide orbital is counted from its band edge there, and moves with it from r²SCAN to HSE06. The energy of so spread a hole depends on the cell. At its one k-point, the perfect crystal's highest filled level lies 0.04 eV below the valence-band top.", "By this method a hole also traps itself in the perfect crystal, by 0.36 eV, so no more than the rest of its depth binds it to the defect. Whether a charge more positive than −1 is stable isn't known, since that turns on an energy that this method can't give.", "These numbers aren't settled, and are only for information. The charges that came out stable are +3, −2 and −3. With the Fermi level at the valence-band top, the formation energy came out at 4.27 eV at a charge of +3, 6.38 eV at +1 and 8.80 eV or less at −1. A bound isn't a run's energy, but that of the next charge with a weakly bound carrier added. Counted from the valence-band top, the runs put the level (+3/−2) at 0.96 eV.", "N₂ is taken as no richer than at 1000 K and 1 bar, and all else is at 0 K. With the Fermi level less than 2.37 eV below the conduction-band bottom its energy is below zero, so it would form until it had pushed the Fermi level back.", "The size correction reaches 2.6 eV, so the energy at a charge of −3 is less sure. This Li has no valence electron left to give once the defect's charge is −3, so at +3 the further holes are on the host's atoms. Only the nearest neighbours are listed, so longer bonds may be left out. HSE06 often makes so wide a gap too narrow, by a few tenths of an eV or, in the widest, by over 2 eV, so levels may lie further from one edge or both than is given, and one just inside the true gap may be missed. The edges' error also passes into the formation energies of charged states, and of those with a shallow or localised carrier."]}, "run_times": {"this_property": ["Our DFT code, r²SCAN single point (12 atoms, 96 k-points): 4 s on 4 vCPUs (Intel Xeon 6975P-C).", "Our DFT code, HSE06 single point with band energies (12 atoms, 48 k-points, bands at 6 k-points): 32 s on 16 vCPUs (AMD EPYC).", "Our DFT code, r²SCAN single point with band energies (12 atoms, 216 k-points, bands at 4 k-points): 13 s on 4 vCPUs (Intel Xeon).", "Our DFT code, r²SCAN DFPT Γ-point phonons, permittivity and Born charges with their ground state (12 atoms, 96 k-points, further k-points of its own for the field's response): 46 s on 4 vCPUs (Intel Xeon 6975P-C).", "pydefect, finite-size charge corrections, 40 runs: 1 to 4 s each on 4 vCPUs, summing to 90 s.", "Its runs, timed or not, include those on the perfect crystal, and any on an element, but not those behind its hull of competing phases."]}}